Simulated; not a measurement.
{"formula": "MgMn4S8", "space_group": "R-3m", "property": "electric field gradients and quadrupole couplings", "method": {"name": "r²SCAN", "program": "dft", "known_error": "In our tests on 74 crystals, none a known magnet or with a U, 83 quadrupole couplings lay typically 10% from the measured ones, but small ones can be far off, and in four salts with nearly degenerate d orbitals Fe's Mössbauer splittings were mostly 1.6 to 3 times too large."}, "notes": ["The gradients are for atoms at rest. Vzz is the tensor's principal value of largest size. A coupling is the size of eQVzz/h, for the isotope's tabulated quadrupole moment Q (Stone, IAEA, INDC(NDS)-0833, 2021). A site's number counts its element's sites in the structure's order.", "The gradients are those of the magnetic state, whose order, uneven filling of the orbitals or slight distortion can give a site a gradient or an asymmetry that the structure's symmetry forbids. Where it makes a site's atoms differ, the largest is given. An NQR line leaves out the hyperfine field of that order, which would split it.", "The remaining notes are on the crystal's structure and ground state.", "Without a U, r²SCAN can turn an insulating sulfide or selenide with moments into a metal, as r²SCAN did GaV₄S₈ in our tests, though most such metals had no gap in HSE06 either.", "r²SCAN can give a metal moments that are too large, or that the real one lacks, and can choose the wrong order."], "caution": "Some of these results are doubtful; see the notes after them.", "structure": {"cell": {"a": 6.914, "c": 18.145}, "sites": [["Mg", "3a", 0, 0, 0], ["Mn", "3b", 0, 0, 0.5], ["Mn", "9d", 0.5, 0, 0.5], ["S", "6c", 0, 0, 0.2376], ["S", "18h", 0.1597, 0.8403, 0.0933]], "relaxed_in": "r²SCAN", "starting_structure": "a calculated one from the Materials Project"}, "values": {"sites": {"Mg": {"Vzz_1e21_V_per_m2": -0.56, "asymmetry": 0.0, "isotope": "25Mg", "quadrupole_coupling_size_MHz": 2.72, "highest_NQR_line_MHz": 0.815}, "Mn1": {"Vzz_1e21_V_per_m2": 0.46, "asymmetry": 0.0, "Vzz_axis": "along c", "isotope": "55Mn", "quadrupole_coupling_size_MHz": 3.64, "highest_NQR_line_MHz": 1.09}, "Mn2": {"Vzz_1e21_V_per_m2": -0.59, "asymmetry": 0.73, "Vzz_axis": "at 48° to its shortest bond (to S)", "isotope": "55Mn", "quadrupole_coupling_size_MHz": 4.71, "highest_NQR_line_MHz": 1.3}, "S1": {"Vzz_1e21_V_per_m2": -2.69, "asymmetry": 0.0, "isotope": "33S", "quadrupole_coupling_size_MHz": 4.52, "highest_NQR_line_MHz": 2.26}, "S2": {"Vzz_1e21_V_per_m2": -5.47, "asymmetry": 0.42, "isotope": "33S", "quadrupole_coupling_size_MHz": 9.19, "highest_NQR_line_MHz": 4.72}}}, "ground_state": {"method": "r²SCAN", "program": "dft", "energy_above_hull_meV_per_atom": 32, "magnetic_order": "ferrimagnetic", "kind_of_order_is_decided_in_this_method": false}, "notes_on_the_results": {"notes": ["By Löwdin's projections, Mn1's d orbitals hold 5.37 electrons, and dxy + dx²−y² − (dxz + dyz)/2 − dz² is +0.01, with z along the axis of Vzz; Mn2's d orbitals hold 5.38 electrons, and dxy + dx²−y² − (dxz + dyz)/2 − dz² is −0.01, with z along the axis of Vzz. These counts move charge from anions to cations, so they compare only between sites with like neighbours, and to about 0.03 electron. A positive imbalance makes Vzz more positive, but uneven p orbitals, which aren't counted, often outweigh it.", "At Mg, S1 and S2, a coarser mesh of k-points may change the gradient by up to a quarter, or by 0.04 × 10²¹ V/m² where it is small.", "The remaining notes are on the crystal's structure and ground state.", "The magnetic order is undecided, since the lowest states are too close to rank with confidence.", "The Mn ions lie on a symmetry axis and, by a rough count from the net moment, may have their d level partly filled, and no run started from a Jahn–Teller distortion that alternates from ion to ion. So r²SCAN could have missed a gap that needs such a distortion, or an order of the orbitals or charges."]}, "run_times": {"this_property": ["r²SCAN single point with electric field gradients, 2 runs (13 atoms, spin-polarised): 20 s (7×7×7 k-mesh) and 37 s (9×9×9 k-mesh) on 16 vCPUs (AMD EPYC).", "r²SCAN single point (13 atoms, 392 k-points, spin-polarised): 29 s on 16 vCPUs (AMD EPYC).", "Together these used 23 vCPU-minutes."]}}